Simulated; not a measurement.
{"formula": "K2Na4Be2O5", "space_group": "P4_2/mnm", "property": "point defect", "of": {"defect": "N on O's site", "site": ["O", "8j", 0.2257, 0.2257, 0.3619]}, "method": {"name": "DD-RSH-CAM supercell at one k-point, with the atoms held where r²SCAN left them after a search in PBEsol, and corrected for its size", "program": "VASP 6.6.1, with our DFT code for the band gap and the permittivities, and pydefect 0.10.1 for the correction", "known_error": "Four deep acceptors' levels were 0.4 to 1.2 eV deeper than measured."}, "notes": ["Only the nearest neighbours are listed, so longer bonds may be left out.", "The remaining notes are on the crystal's structure and ground state.", "The gap in r²SCAN is typically 20 to 30% too narrow, by our tests."], "caution": "Some of these results are doubtful; see the notes after them.", "values": {"host_band_gap_eV": 6.62, "stable_charges": [1, 0, -1], "transition_levels": [{"charges": "+1/0", "above_valence_band_eV": 1.77, "below_conduction_band_eV": 4.86}, {"charges": "0/-1", "above_valence_band_eV": 5.26, "below_conduction_band_eV": 1.36}]}, "structure": {"cell": {"a": 5.923, "c": 9.948}, "sites": [["K", "4f", 0.32, 0.32, 0], ["Na", "4d", 0, 0.5, 0.25], ["Na", "4e", 0, 0, 0.2256], ["Be", "4g", 0.1873, 0.8127, 0], ["O", "2a", 0, 0, 0], ["O", "8j", 0.2257, 0.2257, 0.3619]], "relaxed_in": "r²SCAN", "starting_structure": "a calculated one from the Materials Project"}, "ground_state": {"method": "r²SCAN", "program": "our DFT code", "energy_above_hull_meV_per_atom": 0, "magnetic_order": "none"}, "notes_on_the_results": {"notes": ["Charges from +1 to −1 were calculated, in a supercell of 104 atoms whose images lie 11.8 Å apart. There, at one mean-value k-point, away from Γ, VASP relaxed ten defect structures with PBEsol, and then, with r²SCAN, the best at each charge that the defect held. A relaxation stops, often at its first step in the second functional, once it is predicted to gain under 4 meV more in the first or 8 meV in the second, and that gain is counted. One that runs out of steps may have up to 50 meV left. The size correction (after Kumagai and Oba) uses a static permittivity of 6.4 to 7.3 by axis. Of two sites it is on the one that is lowest at a charge of −1, by 0.08 eV in PBEsol. Its other charges were started only there, and on another site its levels may differ.", "VASP then ran DD-RSH-CAM on three of the defect's structures and on the perfect cell, with the atoms held. Those are the states that were stable in r²SCAN or might become so, and the hybrid hasn't tested any other charge. The valence-band top is the perfect cell's highest level, moved by r²SCAN's step from its k-point to the true top, and the gap of 6.6 eV is DD-RSH-CAM's by our DFT code. DD-RSH-CAM's share of exact exchange falls from 100% at short range to 38% at long range, which is the inverse of the crystal's electronic permittivity, and is half way between at 0.4 Å.", "As the Fermi level rises through the gap, the defect's charge goes from +1 to 0, then −1. (+1/0) lies 1.77 eV above the valence-band top and 4.86 eV below the conduction-band bottom. (0/−1) lies 5.26 eV above the valence-band top and 1.36 eV below the conduction-band bottom.", "Counting from the valence-band top, the study from r²SCAN's energies, in HSE06's gap of 4.1 eV, has (+1/0) at 0.23 eV; (0/−1) at 3.18 eV. That puts (+1/0) 3.91 eV and (0/−1) 0.96 eV below HSE06's conduction-band bottom.", "At a charge of −1, it has 1 Be at 1.60 Å and 4 Na at 2.34 to 2.41 Å, where O had 1 Be at 1.55 Å and 4 Na at 2.33 to 2.46 Å. At a charge of 0, with one unpaired electron and 83% of the atoms' spin on one N, it has 1 Be at 1.62 Å and 4 Na at 2.42 to 2.47 Å, where O had 1 Be at 1.55 Å and 4 Na at 2.33 to 2.46 Å. At a charge of +1, it has 1 Be at 1.56 Å, 1 O at 1.78 Å and 1 Na at 2.29 Å, where O had 1 Be at 1.55 Å and 4 Na at 2.33 to 2.46 Å (of which 3 Na are now 2.58 to 3.09 Å away), and lies 0.7 Å off the site.", "At a charge of +1, DD-RSH-CAM leaves a force of 0.8 eV/Å, net of any in the perfect cell, on an atom, so that state might gain up to some tenths of an eV by relaxing.", "In the study in r²SCAN, the last hole at a charge of +1 is bound hardly more deeply, if at all, than one that traps itself in the perfect crystal, which gains 0.70 eV with its self-interaction avoided. So it may belong or pass to the host, and that charge may not be stable. In our tests on nine oxides of Zn, Cd or main-group metals, DD-RSH-CAM's gap was always wider than the measured one, by 0.7 eV on average. So this gap may be too wide, and levels may lie nearer one edge or both than is given."]}, "run_times": {"this_property": ["Our DFT code, r²SCAN DFPT permittivity and Born charges with their ground state (26 atoms, 36 k-points, further k-points of its own for the field's response): 15 s on 16 vCPUs (AMD EPYC).", "Our DFT code, RPA@r²SCAN dielectric matrix at one q-point with its ground state (26 atoms, 2 k-points, 1,456 empty bands, 150 eV screening cutoff): 33 s on 16 vCPUs (AMD EPYC).", "Our DFT code, DD-RSH-CAM single point (26 atoms, 18 k-points): 57 s on 16 vCPUs (AMD EPYC).", "Our DFT code, DD-RSH-CAM's screened stand-in single point with band energies (26 atoms, 18 k-points, bands at 1 k-point): 47 s on 16 vCPUs (AMD EPYC).", "Our DFT code, r²SCAN single point (26 atoms, 36 k-points): 16 s on 4 vCPUs (Intel Xeon).", "Our DFT code, HSE06 single point with band energies (26 atoms, 18 k-points, bands at 1 k-point): 33 s on 16 vCPUs (AMD EPYC).", "Our DFT code, r²SCAN single point with band energies (26 atoms, 75 k-points, bands at 4 k-points): 12 s on 4 vCPUs (Intel Xeon).", "Our DFT code, r²SCAN DFPT Γ-point phonons, permittivity and Born charges with their ground state (26 atoms, 36 k-points, further k-points of its own for the field's response): 37 s on 16 vCPUs (AMD EPYC).", "pydefect, finite-size charge corrections, 11 runs: 2 to 3 s each on 4 vCPUs (AMD EPYC), summing to 27 s.", "Its runs, timed or not, include those on the perfect crystal, and the semilocal search for the defect's structures."]}}